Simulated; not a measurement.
{"formula": "CsLiSiAs2", "space_group": "Cmme", "property": "relaxed structure and formation energy", "method": {"name": "r²SCAN+rVV10", "program": "dft"}, "notes": ["A learned potential took the relaxation's first steps, and DFT finished it. No distortion of lower symmetry was looked for, except any that an order of spins or orbitals brings, so the crystal may be unstable against one.", "The hull is built from a list of measured and predicted phases of these elements, in the same method. Most of those were relaxed by a learned potential and then loosely by DFT, which in a few left the potential's cell as it was.", "Our list of phases has no other structure of this formula, so none was compared.", "The gap in r²SCAN+rVV10 is typically 20 to 30% too narrow, by our tests."], "values": {"formation_energy_eV_per_atom": -0.528, "energy_above_hull_meV_per_atom": 56, "cohesive_energy_eV_per_atom": 3.2, "band_gap_eV": 1.12, "gap_is_direct": true, "least_direct_gap_eV": 1.12, "density_g_per_cm3": 3.73, "volume_Å3_per_atom": 28.28, "magnetic_order": "none", "dimensions_of_bonding": 3, "is_polar": false, "nearest_neighbours_Å": {"Si–As": 2.38, "Li–As": 2.43, "Cs–As": 3.64}, "neighbours": {"Cs": "8 As (2 at 3.64, 4 at 3.83 and 2 at 4.17 Å) and 2 Li at 3.92 Å [distorted CsAs₈ cube]", "Li": "2 As at 2.43 Å (180° apart)", "Si": "4 As at 2.38 Å [SiAs₄ tetrahedron, angles 100 to 120°]", "As": "2 Si at 2.38 Å, 1 Li at 2.43 Å and 4 Cs (1 at 3.64, 2 at 3.83 and 1 at 4.17 Å)"}, "shortest_distances_of_other_pairs_Å": {"Li–Li": 3.07, "Si–Si": 3.07, "Li–Si": 3.54}, "lowest_mixture_of_other_formulas": [{"formula": "Cs2SiAs2", "space_group": "Ibam", "share_of_atoms": 0.385, "formation_energy_eV_per_atom": -0.625, "structure_is_from": "the Materials Project"}, {"formula": "Li5SiAs3", "space_group": "P2_1/c", "share_of_atoms": 0.36, "formation_energy_eV_per_atom": -0.684, "structure_is_by_analogy": true}, {"formula": "CsSi3As3", "space_group": "Pbam", "share_of_atoms": 0.194, "formation_energy_eV_per_atom": -0.342, "structure_is_by_analogy": true}, {"formula": "Cs3As7", "space_group": "Pbca", "share_of_atoms": 0.061, "formation_energy_eV_per_atom": -0.496, "structure_is_from": "the Materials Project"}], "energy_above_that_mixture_meV_per_atom": 56}, "structure": {"cell": {"a": 6.131, "b": 14.452, "c": 6.384}, "sites": [["Cs", "4g", 0, 0.25, 0.2365], ["Li", "4c", 0, 0, 0], ["Si", "4b", 0.25, 0, 0.5], ["As", "8m", 0, 0.0951, 0.6861]], "relaxed_in": "r²SCAN+rVV10", "before_relaxation": {"source": "a calculated one from the Alexandria database", "space_group": "Cmme", "cell": {"a": 6.247, "b": 14.927, "c": 6.501}, "sites": [["Cs", "4g", 0, 0.25, 0.2482], ["Li", "4c", 0, 0, 0], ["Si", "4b", 0.25, 0, 0.5], ["As", "8m", 0, 0.0924, 0.6848]]}}, "notes_on_the_results": {"notes": ["Through its 4 As, Si shares edges with 2 Si. That count leaves out Cs and Li.", "The formation energy is relative to bcc Cs, bcc Li, diamond Si and grey As.", "No moments survive from a start with parallel spins.", "The band gap is direct, at Γ."], "on_the_method": {"known_error": "On compounds with a large volume per atom in our tests, it missed measured formation enthalpies by 0.06 eV per atom and volumes by 1.7% on average. Its competing phases and elements may have used any of our builds. Put on one zero, their energies agreed within 0.13 meV per atom in nine of ten, but about one magnetic run in fifty ended in another state."}}, "run_times": {"relaxation_and_ground_state": ["The learned potential PET-MAD, first guess at the structure, which DFT may not use (10 atoms): 13 s on 4 vCPUs (AMD EPYC).", "r²SCAN+rVV10 single point, 2 runs (10 atoms): 21 s (36 k-points, spin-polarised) and 31 s (144 k-points) on 4 vCPUs (Intel Xeon).", "r²SCAN+rVV10 relaxation (10 atoms, 36 k-points, 6 steps): 29 s on 4 vCPUs (Intel Xeon).", "r²SCAN+rVV10 single point with band energies (10 atoms, 36 k-points, bands at 63 k-points): 9 s on 16 vCPUs (Intel Xeon).", "r²SCAN+rVV10 single point with band energies (10 atoms, 36 k-points, bands at 4 k-points): 15 s on 4 vCPUs (Intel Xeon).", "Together these used 9.7 vCPU-minutes."]}}